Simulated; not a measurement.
{"formula": "VPd2Pt", "space_group": "I4/mmm", "property": "magnetic ground state among collinear orders", "method": {"name": "r²SCAN", "program": "dft", "known_error": "On metals of V to Ni other than oxides and halides in our tests, it told rightly whether a magnet has a net moment or is an antiferromagnet in 82 of 96, made strong magnets' net moments 14% too large on average, and gave moments to 13 of 22 that have no magnetic order. Its competing phases and elements may have used any of our builds. Put on one zero, their energies agreed within 0.13 meV per atom in nine of ten, but about one magnetic run in fifty ended in another state."}, "notes": ["The moments are spins alone, and a site's is that within a sphere whose radius is about 0.4 of its atom's shortest bond.", "The values with spin–orbit coupling rest on a further run, with no atom moved and the spins started along c. All the others leave it out.", "Plain r²SCAN's moments in the antiferromagnetic metals that we tested were about right where the measured ones are large, but 1 to 2 μB too high where those are about 2 μB or less. Plain r²SCAN also gives moments, small or large, to many metals that have no magnetic order."], "caution": "Some of these results are doubtful; see the notes after them.", "values": {"magnetic_order": "antiferromagnetic", "kind_of_order_is_decided_in_this_method": true, "net_moment_μB_per_formula_unit": 0.0, "site_moments_μB": {"V": [1.46, -1.46], "Pt": [0.06, -0.06]}, "with_spin_orbit": {"sizes_of_spin_moments_μB": {"V": 1.47}}, "without_it_on_the_same_k_points": {"sizes_of_spin_moments_μB": {"V": 1.47}}, "list_of_orders": [{"order": "the ground state's order (spins opposed in all of the V–V pairs at 3.83 Å and half at 4.80 Å)", "energy_meV_per_magnetic_atom": -51}, {"order": "spins opposed in none of the V–V pairs at 3.83 Å and all at 4.80 Å", "energy_meV_per_magnetic_atom": -15.9}, {"order": "parallel spins", "energy_meV_per_magnetic_atom": 0}, {"order": "spins opposed in half of the V–V pairs at 3.83 Å and half at 4.80 Å", "energy_meV_per_magnetic_atom": 33}]}, "structure": {"cell": {"a": 3.832, "c": 7.937}, "sites": [["V", "2a", 0, 0, 0], ["Pd", "4d", 0, 0.5, 0.25], ["Pt", "2b", 0, 0, 0.5]], "relaxed_in": "r²SCAN", "starting_structure": "a calculated one from the Open Quantum Materials Database"}, "ground_state": {"method": "r²SCAN", "program": "dft", "energy_above_hull_meV_per_atom": 30}, "notes_on_the_results": {"notes": ["By their coarse meshes of k-points, the list's energies can be several meV off.", "Spins are opposed in all of the V–V pairs at 3.83 Å and in half at 4.81 Å. The spins form alternating (110) layers, 2.7 Å apart.", "This is the lowest state found from five collinear starts. The list's distances and energies, per V, are from rougher runs with fewer k-points, on the structure relaxed from parallel spins. With the two compared states relaxed and with the full k-points, this state lies 48 meV per V below parallel spins. The list leaves out the state without moments, which lies at +90."]}}